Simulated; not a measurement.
{"formula": "Na2PuTe3", "space_group": "C2/m", "property": "Bader charges", "method": {"name": "r²SCAN+rVV10, with Bader's analysis of the density", "program": "our DFT code", "known_error": "In our tests on over 100 crystals, our DFT code's and VASP's mean charges of an element differed by 0.01 e in the median, and by about 0.3 e at most, in perchlorates, where our DFT code's match a calculation with all the electrons."}, "notes": ["A Bader charge is not an oxidation state: in a salt it's usually smaller, and in an alloy it also counts how the atoms share the space.", "Our own script averages the atoms' charges, and gives any maximum of the density on a bond between two like atoms of a non-metal or metalloid to those atoms.", "The values leave out spin–orbit coupling.", "The remaining notes are on the crystal's structure and ground state.", "A partly filled 5f shell has several states in r²SCAN, and a calculation can end in one that is up to 0.1 eV per atom above the lowest, with another gap and another ranking of the magnetic orders.", "The ground state's band edges weren't searched for again with spin–orbit coupling, so its gap with that may be too wide. The ground state's two gaps alone don't show whether spin–orbit coupling has inverted the bands.", "With spin–orbit coupling a gap in r²SCAN+rVV10 is usually too narrow, unless the bands are inverted, so it needn't be nearer the real one than the gap without.", "r²SCAN+rVV10 can choose the wrong magnetic order, or give one to a crystal that really has none."], "caution": "The crystal's structure or ground state is in some doubt; see the notes after the results.", "structure": {"cell": {"a": 7.706, "b": 13.56, "c": 7.748, "beta": 109.84}, "sites": [["Na", "2a", 0, 0, 0], ["Na", "2d", 0, 0.5, 0.5], ["Na", "4g", 0, 0.3402, 0], ["Pu", "4h", 0, 0.1672, 0.5], ["Te", "4i", 0.2292, 0, 0.7356], ["Te", "8j", 0.2463, 0.1753, 0.2636]], "relaxed_in": "r²SCAN+rVV10", "starting_structure": "a calculated one from the Alexandria database"}, "values": {"mean_charges_e": {"Na": 0.85, "Pu": 1.64, "Te": -1.11}, "mean_basin_volumes_Å3": {"Na": 10.2, "Pu": 22.0, "Te": 49.3}}, "ground_state": {"method": "r²SCAN+rVV10", "program": "our DFT code", "energy_above_hull_meV_per_atom": 32, "magnetic_order": "antiferromagnetic"}, "notes_on_the_results": {"notes": ["The remaining notes are on the crystal's structure and ground state.", "The ground state's moments on plutonium are the spins alone, without the orbital moments that spin–orbit coupling brings. The real moments on plutonium, and their order, may be quite different, or they may vanish.", "In r²SCAN+rVV10, a gap as narrow as this crystal's is often half the real one, or less."]}, "run_times": {"this_property": ["Our DFT code, r²SCAN+rVV10 single point with Bader charges (24 atoms, 60 k-points, spin-polarised): 5.2 min on 16 vCPUs (Intel Xeon)."]}}